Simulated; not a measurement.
{"formula": "Mg2Co", "space_group": "Fddd", "property": "relaxed structure and formation energy", "method": {"name": "r²SCAN", "program": "dft", "known_error": "On magnetic metals in our tests, it missed measured formation enthalpies by 0.08 eV per atom and volumes by 2% on average. Its competing phases and elements may have used any of our builds. Put on one zero, their energies agreed within 0.13 meV per atom in nine of ten, but about one magnetic run in fifty ended in another state."}, "notes": ["A learned potential took the relaxation's first steps, and DFT finished it. No distortion of lower symmetry was looked for, except any that an order of spins or orbitals brings, so the crystal may be unstable against one.", "The hull is built from a list of measured and predicted phases of these elements, in the same method. Most of those were relaxed by a learned potential and then loosely by DFT, which in a few left the potential's cell as it was.", "In our tests the cohesive energies of 22 transition metals missed by 0.4 eV per atom on average, and a compound carries its elements' errors in proportion.", "The states at the Fermi level are averaged over about 0.1 eV.", "A label such as Mg1 counts that element's sites, in the structure's order.", "The formation energy is relative to hcp Mg and ferromagnetic fcc Co (lower in r²SCAN than its usual form).", "r²SCAN puts the magnetic metals Cr, Fe and Co too low in energy beside many of their compounds, so one that has been made can seem unstable, most of all where that element is among its competing phases. In our tests, the formation energies of CoSb, Co₂P, Zr₂Co, HfCo₂, FeGe, FeSi and Cr₃Si lay about 0.1 to 0.2 eV per atom above measured ones, but those of Pt's alloys with Cr or Fe (CrPt₃, FePt, FePt₃ and Fe₃Pt) lay about as far below.", "r²SCAN can give a metal moments that are too large, or that the real one lacks, and can choose the wrong order."], "values": {"formation_energy_eV_per_atom": 0.086, "energy_above_hull_meV_per_atom": 86, "cohesive_energy_eV_per_atom": 2.63, "band_gap_eV": 0.0, "states_at_fermi_level_per_eV_per_atom": 0.3, "unenhanced_sommerfeld_coefficient_mJ_per_K2_per_mol_of_atoms": 0.7, "density_g_per_cm3": 3.49, "volume_Å3_per_atom": 17.08, "magnetic_order": "ferromagnetic", "kind_of_order_is_decided_in_this_method": true, "net_moment_μB_per_formula_unit": 1.09, "dimensions_of_bonding": 3, "is_polar": false, "nearest_neighbours_Å": {"Co–Co": 2.54, "Mg–Co": 2.63}, "neighbours": {"Mg1": "4 Co (2 at 2.68 and 2 at 2.71 Å) and 11 Mg at 2.88 to 3.35 Å", "Mg2": "4 Co (2 at 2.63 and 2 at 2.71 Å) and 11 Mg at 2.91 to 3.35 Å", "Co": "2 Co at 2.54 Å and 8 Mg (2 at 2.63, 2 at 2.68 and 4 at 2.71 Å)"}, "lowest_mixture_of_other_formulas": [{"formula": "Mg", "share_of_atoms": 0.667}, {"formula": "Co", "share_of_atoms": 0.333}], "energy_above_that_mixture_meV_per_atom": 86}, "structure": {"origin_choice": 2, "cell": {"a": 5.208, "b": 8.704, "c": 18.083}, "sites": [["Mg", "16f", 0.125, 0.2903, 0.125], ["Mg", "16g", 0.125, 0.125, 0.5395], ["Co", "16g", 0.125, 0.125, 0.2519]], "relaxed_in": "r²SCAN", "before_relaxation": {"source": "a calculated one from the Open Quantum Materials Database", "space_group": "Fddd", "origin_choice": 2, "cell": {"a": 5.183, "b": 8.821, "c": 17.905}, "sites": [["Mg", "16f", 0.125, 0.2895, 0.125], ["Mg", "16g", 0.125, 0.125, 0.5387], ["Co", "16g", 0.125, 0.125, 0.2519]]}}, "notes_on_the_results": {"notes": ["Another structure of this formula, one built by analogy with a form of Mg₂Ni, in space group P6_222, lies 1 meV per atom above the crystal, which counts as a tie, and has nearly the same volume.", "Its electrons could fill whole bands, but these overlap the next by at least 1.64 eV."]}, "run_times": {"relaxation_and_ground_state": ["The learned potential PET-OMat, first guess at the structure, which DFT may not use (12 atoms): 7 s on 4 vCPUs (AMD EPYC).", "r²SCAN single point, 2 runs (12 atoms): 10 s (48 k-points, spin-polarised) and 16 s (256 k-points, light settings) on 4 vCPUs (AMD EPYC).", "r²SCAN single point, 14 runs (spin-polarised): from 7 s (12 atoms, 256 k-points, light settings) to 71 s (24 atoms, 300 k-points) on 16 vCPUs (AMD EPYC), summing to 5.6 min.", "r²SCAN relaxation, 2 runs (spin-polarised, 5 steps): 20 s (12 atoms, 240 k-points) and 47 s (24 atoms, 96 k-points) on 16 vCPUs (AMD EPYC).", "r²SCAN single point with band energies (12 atoms, 448 k-points, bands at 192 k-points, spin-polarised): 28 s on 16 vCPUs (AMD EPYC).", "Together these used 1.9 vCPU-hours."]}}